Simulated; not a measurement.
{"formula": "NH6AsO4", "space_group": "I-42d", "property": "the elastic constants, and the bulk, shear and Young's moduli", "method": {"name": "small strains, starting from the crystal as relaxed in vdW-DF-cx", "program": "VASP 6.6.1", "run_in": "vdW-DF-cx", "as_run": ["VASP strained the relaxed crystal, in vdW-DF-cx."], "in_general": "The cell is strained slightly along each independent direction, its atoms are relaxed, and the elastic constants are read from the stresses, in the ground state's own method and magnetic order. The moduli are Hill's means for a dense polycrystal at 0 K. They say how a perfect crystal gives at first, and nothing of when it yields or breaks. Our DFT code, VASP or ABINIT gives the forces and stresses, and our own scripts fit the constants to them. Outside our DFT code they also relax the atoms, and they correct VASP's stress for its cutoff.", "caveats": ["In the real crystal, the H of each of the shortest hydrogen bonds lies in one of two places at random. Here it lies midway between them."]}, "notes": ["VASP strained the relaxed crystal, in vdW-DF-cx."], "caution": "Some of these results are doubtful; see the notes after them.", "values": {"bulk_modulus_in_GPa": null, "shear_modulus_in_GPa": null, "Young's_modulus_in_GPa": null}, "structure": {"cell": {"a": 7.593, "c": 7.867}, "sites": [["N", "4a", 0, 0, 0], ["H", "8d", 0.3439, 0.25, 0.125], ["H", "16e", 0.0191, 0.612, 0.3246], ["As", "4b", 0, 0, 0.5], ["O", "16e", 0.0905, 0.6625, 0.8711]], "relaxed_in": "vdW-DF-cx", "starting_structure": "a calculated one from the Materials Project"}, "notes_on_the_results": {"notes": ["Stiffness: a strain of about 1% moves atoms by up to 0.21 Å, and that cell ends about 4 meV per atom below the relaxed crystal. So the crystal is unstable, or only a small barrier keeps it from a lower structure, and there are no reliable elastic constants. Atoms of the site H1 move furthest, one of them roughly along b, under the strain ε₃ = +1%, ε₆ = −1.5% (x along a and y in the plane of a and b).", "A linear fit to the stresses all the same gives, in GPa, C₁₁ = 80.8, C₁₂ = 23.6, C₁₃ = 22.5, C₃₃ = 24.9, C₄₄ = 9.4, C₆₆ = −3.9 (atoms relaxed under strains of about 1%, x along a and y in the plane of a and b). By those the crystal would be mechanically unstable. These numbers may be far off, and don't count as results.", "That fit includes the lower structure's stress, so its numbers aren't this crystal's."]}, "run_times": {"this_calculation": ["The learned potential PET-OMat, finite-difference Hessian to precondition DFT's relaxation, 4 runs (24 atoms): 12 to 19 s each on 4 vCPUs (Intel Xeon), summing to 66 s.", "VASP, vdW-DF-cx relaxation in a fixed cell for the elastic constants, 4 runs (24 atoms, 5×5×5 k-mesh): from 5.6 min (15 steps) to 13 min (12 steps) on 32 vCPUs, summing to 41 min.", "Together these used 22 vCPU-hours."]}}